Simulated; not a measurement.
{"formula": "Y3IrB7", "space_group": "Cmcm", "property": "relaxed structure and formation energy", "method": {"name": "r²SCAN", "program": "dft", "known_error": "On alloys and other crystals with few anions or none in our tests, it missed measured formation enthalpies by 0.05 eV per atom and volumes by 1.5% on average. Its competing phases and elements may have used any of our builds. Put on one zero, their energies agreed within 0.13 meV per atom in nine of ten, but about one magnetic run in fifty ended in another state."}, "notes": ["A learned potential took the relaxation's first steps, and DFT finished it. No distortion of lower symmetry was looked for, except any that an order of spins or orbitals brings, so the crystal may be unstable against one.", "The values with spin–orbit coupling rest on a further run, with no atom moved. All the others leave it out.", "The hull is built from a list of measured and predicted phases of these elements, in the same method. Most of those were relaxed by a learned potential and then loosely by DFT, which in a few left the potential's cell as it was.", "In our tests the cohesive energies of 22 transition metals missed by 0.4 eV per atom on average, and a compound carries its elements' errors in proportion.", "The states at the Fermi level are averaged over about 0.1 eV.", "A label such as Y1 counts that element's sites, in the structure's order.", "The formation energy is relative to hcp Y (ferromagnetic in r²SCAN, unlike the real metal; the moments lower that metal by about 40 meV per Y atom), fcc Ir and α-rhombohedral B.", "Our list of phases has no other structure of this formula, so none was compared."], "structure": {"cell": {"a": 3.492, "b": 15.758, "c": 9.381}, "sites": [["Y", "4c", 0, 0.2473, 0.25], ["Y", "8f", 0, 0.1068, 0.5599], ["Ir", "4c", 0, 0.0534, 0.25], ["B", "4c", 0, 0.4562, 0.25], ["B", "8f", 0, 0.2729, 0.534], ["B", "8f", 0, 0.3676, 0.6518], ["B", "8f", 0, 0.4794, 0.5969]], "relaxed_in": "r²SCAN", "before_relaxation": {"source": "a calculated one from the Alexandria database", "space_group": "Cmcm", "cell": {"a": 3.497, "b": 15.794, "c": 9.392}, "sites": [["Y", "4c", 0, 0.2467, 0.25], ["Y", "8f", 0, 0.1068, 0.5601], ["Ir", "4c", 0, 0.0532, 0.25], ["B", "4c", 0, 0.4562, 0.25], ["B", "8f", 0, 0.273, 0.5332], ["B", "8f", 0, 0.3671, 0.6517], ["B", "8f", 0, 0.4796, 0.596]]}}, "values": {"formation_energy_eV_per_atom": -0.666, "energy_above_hull_meV_per_atom": 53, "cohesive_energy_eV_per_atom": 6.38, "band_gap_eV": 0.0, "states_at_fermi_level_per_eV_per_atom": 0.21, "unenhanced_sommerfeld_coefficient_mJ_per_K2_per_mol_of_atoms": 0.5, "density_g_per_cm3": 6.88, "volume_Å3_per_atom": 11.73, "magnetic_order": "none", "formation_energy_with_spin_orbit_eV_per_atom": -0.666, "band_gap_with_spin_orbit_eV": 0.0, "states_at_fermi_level_with_spin_orbit_per_eV_per_atom": 0.21, "dimensions_of_bonding": 3, "is_polar": false, "nearest_neighbours_Å": {"B–B": 1.76, "Ir–B": 2.32, "Y–B": 2.63}, "neighbours": {"Y1": "11 B (4 at 2.68, 6 at 2.69 and 1 at 3.29 Å), 1 Ir at 3.06 Å and 8 Y (4 at 3.39, 2 at 3.49 and 2 at 3.66 Å)", "Y2": "11 B at 2.63 to 2.72 Å, 2 Ir at 3.03 and 3.09 Å and 7 Y at 3.39 to 3.66 Å", "Ir": "10 B (6 at 2.32 and 4 at 2.33 Å) and 5 Y (2 at 3.03, 1 at 3.06 and 2 at 3.09 Å)", "B1": "2 B at 1.76 Å (109° apart), 2 Ir at 2.32 Å and 5 Y (4 at 2.69 and 1 at 3.29 Å)", "B2": "3 B (1 at 1.86 and 2 at 1.99 Å) and 6 Y (1 at 2.63, 3 at 2.69 and 2 at 2.72 Å)", "B3 and B4": "3 B at 1.76 to 1.93 Å, 2 Ir at 2.32 to 2.33 Å and 4 Y at 2.66 to 2.68 Å"}, "shortest_distances_of_other_pairs_Å": {"Ir–Ir": 3.49}, "lowest_mixture_of_other_formulas": [{"formula": "Y2B5", "space_group": "P2_1/c", "share_of_atoms": 0.636, "formation_energy_eV_per_atom": -0.668, "structure_is_by_analogy": true}, {"formula": "YIrB2", "space_group": "Pnma", "share_of_atoms": 0.364, "formation_energy_eV_per_atom": -0.808, "structure_is_from": "our own calculations"}], "energy_above_that_mixture_meV_per_atom": 53}, "notes_on_the_results": {"notes": ["The relaxed crystal is itself among the listed phases, one from Alexandria.", "No lower state came from starting with parallel spins."]}, "run_times": {"relaxation_and_ground_state": ["The learned potential PET-MAD, first guess at the structure, which DFT may not use (22 atoms): 10 s on 4 vCPUs (AMD EPYC).", "r²SCAN single point, 2 runs (22 atoms): 14 s (144 k-points, light settings) and 23 s (40 k-points, spin-polarised) on 4 vCPUs (AMD EPYC).", "r²SCAN single point, 3 runs (22 atoms): from 10 s (144 k-points, spin-polarised, light settings) to 12 s (432 k-points) on 16 vCPUs (AMD EPYC), summing to 32 s.", "r²SCAN relaxation (22 atoms, 192 k-points, 6 steps): 15 s on 16 vCPUs (AMD EPYC).", "r²SCAN single point with band energies (22 atoms, 240 k-points, bands at 181 k-points): 18 s on 16 vCPUs (AMD EPYC).", "r²SCAN single point with density of states (22 atoms, 81 k-points, 648-point k-mesh for the density of states): 11 s on 16 vCPUs (AMD EPYC).", "r²SCAN+SOC single point with density of states (22 atoms, 81 k-points, 648-point k-mesh for the density of states): 41 s on 16 vCPUs (AMD EPYC).", "Together these used 34 vCPU-minutes."]}}